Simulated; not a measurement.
{"material": "amorphous Al₀.₈Si₀.₂O₀.₃₆N₀.₈₃ on 4H-SiC", "family": "amorphous insulators on GaN and silicon carbide", "design": {"channel": "4H-SiC", "host": "Al", "guest": "Si", "share": 0.2, "nitrogen": 0.7}, "what": "one periodic stack of amorphous Al₀.₈Si₀.₂O₀.₃₆N₀.₈₃ and 4H-SiC(0001), with two interfaces", "formula": "Al48C120H24N56O24Si132", "method": "Quenched from the melt with the learned potential PET-MAD, and partly relaxed in r²SCAN with the channel's inner planes held. The barriers use this stack's line-up, HSE06 edges for the channel, and dielectric-dependent PBE0 edges for the vibrating glass. The channel is two mirrored halves, whose backs are capped with hydrogen and face each other across a gap.", "check_against_measurements": {"summary": "Barriers for holes were compared with 18 photoemission values from three groups, mostly of simple oxides on GaN. A change of insulator within one group's values was 0.63 eV off, against 1.03 eV for predicting no change, but among the metal oxides alone it was hardly better than predicting no change. Barriers for electrons failed the same check (1.6 eV off, no better than no change), and oxynitrides, the interface's own dipole and the other properties are unchecked.", "properties": {"barrier for holes": {"bar": "missed, with an error in a change of 0.63 eV, where 0.5 was allowed and predicting no change gives 1.03", "least_change_taken_as_resolved": "0.65 eV"}}, "failed": {"barrier for electrons": "an error in a change of 1.63 eV, against a bar of 0.50 and 1.60 for predicting no change"}}, "known_limit": "Against 12 measured cases on GaN and SiC, ten of this method's conduction edges were within about 0.8 eV, as often high as low. MgO's was about 3 eV too low, and that of an oxide of Al and Ti 1.5 eV too high. So a change in the barrier for electrons between insulators was no better than predicting none.", "caveats": ["By our own rule, a cell is partly crystallised if its cations' strongest Bragg peak is over half a perfect crystal's. Glassy ones have 0.15 to 0.4 of it, and some lie between.", "The hybrid's gaps of these glasses can miss those of real films by about 2 eV either way. Silica's is 9.9 eV against a measured 8.9 (Afanas'ev and Stesmans, 2000), and MgO's barriers on GaN are 2.3 eV for holes and 0.1 for electrons, against a measured 1.2 and 2.8 (Supardan and colleagues, 2019)."], "quench_ps": 13.8, "partly_crystallised": false, "strongest_bragg_peak_of_the_cations": 0.2, "barriers_ev": {"electrons": 1.348, "holes": 0.076}, "r2scan_gap_at_one_k_point_ev": 2.134, "largest_force_left_ev_angstrom": 0.118, "structure_from_learned_potential": {"lattice_angstrom": [[9.228, 5.328, 0.0], [-9.228, 5.328, 0.0], [0.0, 0.0, 45.293]], "sites_fractional": [["Si", 0.9973, 0.5108, 0.6044], ["Si", 0.1675, 0.8417, 0.6047], ["Si", 0.996, 0.0026, 0.6072], ["Si", 0.1636, 0.3398, 0.6053], ["Si", 0.3316, 0.6724, 0.6045], ["Si", 0.3311, 0.1695, 0.6073], ["Si", 0.4974, 0.5071, 0.6062], ["Si", 0.6595, 0.8378, 0.6055], ["Si", 0.4951, 0.0072, 0.6045], ["Si", 0.6657, 0.3431, 0.6049], ["Si", 0.8316, 0.6749, 0.605], ["Si", 0.8264, 0.1728, 0.6044], ["C", 0.1659, 0.6727, 0.5907], ["C", 0.3314, 0.0073, 0.5904], ["C", 0.1632, 0.17, 0.5929], ["C", 0.3315, 0.5035, 0.5911], ["C", 0.4977, 0.8396, 0.5909], ["C", 0.497, 0.3394, 0.5928], ["C", 0.6622, 0.6725, 0.5919], ["C", 0.8293, 0.0034, 0.5927], ["C", 0.663, 0.174, 0.5909], ["C", 0.8305, 0.5065, 0.5903], ["C", 0.9985, 0.8401, 0.5913], ["C", 0.9966, 0.3391, 0.5915], ["Si", 0.1666, 0.6676, 0.5493], ["Si", 0.3329, 0.0014, 0.5493], ["Si", 0.166, 0.1666, 0.5503], ["Si", 0.3332, 0.5001, 0.5495], ["Si", 0.4996, 0.8342, 0.5493], ["Si", 0.4992, 0.3343, 0.55], ["Si", 0.6654, 0.6675, 0.5497], ["Si", 0.8326, 0.0, 0.5499], ["Si", 0.6661, 0.1683, 0.5493], ["Si", 0.833, 0.5009, 0.5492], ["Si", 0.0, 0.835, 0.5497], ["Si", 0.9996, 0.3344, 0.5496], ["C", 0.1667, 0.5, 0.5357], ["C", 0.3333, 0.8333, 0.5357], ["C", 0.1667, 1.0, 0.5357], ["C", 0.3333, 0.3333, 0.5357], ["C", 0.5, 0.6667, 0.5357], ["C", 0.5, 0.1667, 0.5357], ["C", 0.6667, 0.5, 0.5357], ["C", 0.8333, 0.8333, 0.5357], ["C", 0.6667, 1.0, 0.5357], ["C", 0.8333, 0.3333, 0.5357], ["C", 0.0, 0.6667, 0.5357], ["C", 0.0, 0.1667, 0.5357], ["Si", 0.1667, 0.5, 0.4939], ["Si", 0.3333, 0.8333, 0.4939], ["Si", 0.1667, 1.0, 0.4939], ["Si", 0.3333, 0.3333, 0.4939], ["Si", 0.5, 0.6667, 0.4939], ["Si", 0.5, 0.1667, 0.4939], ["Si", 0.6667, 0.5, 0.4939], ["Si", 0.8333, 0.8333, 0.4939], ["Si", 0.6667, 1.0, 0.4939], ["Si", 0.8333, 0.3333, 0.4939], ["Si", 0.0, 0.6667, 0.4939], ["Si", 0.0, 0.1667, 0.4939], ["C", 0.1667, 0.6667, 0.4799], ["C", 0.3333, 0.0, 0.4799], ["C", 0.1667, 0.1667, 0.4799], ["C", 0.3333, 0.5, 0.4799], ["C", 0.5, 0.8333, 0.4799], ["C", 0.5, 0.3333, 0.4799], ["C", 0.6667, 0.6667, 0.4799], ["C", 0.8333, 0.0, 0.4799], ["C", 0.6667, 0.1667, 0.4799], ["C", 0.8333, 0.5, 0.4799], ["C", 0.0, 0.8333, 0.4799], ["C", 0.0, 0.3333, 0.4799], ["Si", 0.1667, 0.6667, 0.4383], ["Si", 0.3333, 0.0, 0.4383], ["Si", 0.1667, 0.1667, 0.4383], ["Si", 0.3333, 0.5, 0.4383], ["Si", 0.5, 0.8333, 0.4383], ["Si", 0.5, 0.3333, 0.4383], ["Si", 0.6667, 0.6667, 0.4383], ["Si", 0.8333, 0.0, 0.4383], ["Si", 0.6667, 0.1667, 0.4383], ["Si", 0.8333, 0.5, 0.4383], ["Si", 0.0, 0.8333, 0.4383], ["Si", 0.0, 0.3333, 0.4383], ["C", 1.0, 0.5, 0.4245], ["C", 0.1667, 0.8333, 0.4245], ["C", 0.0, 0.0, 0.4245], ["C", 0.1667, 0.3333, 0.4245], ["C", 0.3333, 0.6667, 0.4245], ["C", 0.3333, 0.1667, 0.4245], ["C", 0.5, 0.5, 0.4245], ["C", 0.6667, 0.8333, 0.4245], ["C", 0.5, 1.0, 0.4245], ["C", 0.6667, 0.3333, 0.4245], ["C", 0.8333, 0.6667, 0.4245], ["C", 0.8333, 0.1667, 0.4245], ["Si", 1.0, 0.5, 0.3827], ["Si", 0.1667, 0.8333, 0.3827], ["Si", 0.0, 0.0, 0.3827], ["Si", 0.1667, 0.3333, 0.3827], ["Si", 0.3333, 0.6667, 0.3827], ["Si", 0.3333, 0.1667, 0.3827], ["Si", 0.5, 0.5, 0.3827], ["Si", 0.6667, 0.8333, 0.3827], ["Si", 0.5, 1.0, 0.3827], ["Si", 0.6667, 0.3333, 0.3827], ["Si", 0.8333, 0.6667, 0.3827], ["Si", 0.8333, 0.1667, 0.3827], ["C", 0.1667, 0.6667, 0.3688], ["C", 0.3333, 0.0, 0.3688], ["C", 0.1667, 0.1667, 0.3688], ["C", 0.3333, 0.5, 0.3688], ["C", 0.5, 0.8333, 0.3688], ["C", 0.5, 0.3333, 0.3688], ["C", 0.6667, 0.6667, 0.3688], ["C", 0.8333, 0.0, 0.3688], ["C", 0.6667, 0.1667, 0.3688], ["C", 0.8333, 0.5, 0.3688], ["C", 0.0, 0.8333, 0.3688], ["C", 0.0, 0.3333, 0.3688], ["H", 0.1667, 0.6667, 0.3451], ["H", 0.3333, 0.0, 0.3451], ["H", 0.1667, 0.1667, 0.3451], ["H", 0.3333, 0.5, 0.3451], ["H", 0.5, 0.8333, 0.3451], ["H", 0.5, 0.3333, 0.3451], ["H", 0.6667, 0.6667, 0.3451], ["H", 0.8333, 0.0, 0.3451], ["H", 0.6667, 0.1667, 0.3451], ["H", 0.8333, 0.5, 0.3451], ["H", 0.0, 0.8333, 0.3451], ["H", 0.0, 0.3333, 0.3451], ["Si", 0.0021, 0.4984, 0.0034], ["Si", 0.1726, 0.8361, 0.999], ["Si", 0.0068, 0.9989, 0.9997], ["Si", 0.1736, 0.337, 0.9987], ["Si", 0.3373, 0.6668, 0.9993], ["Si", 0.3374, 0.17, 0.9979], ["Si", 0.5084, 0.4977, 0.0003], ["Si", 0.6744, 0.8316, 0.9994], ["Si", 0.502, 0.9964, 0.9996], ["Si", 0.6641, 0.3234, 0.0013], ["Si", 0.8351, 0.6608, 0.0022], ["Si", 0.8365, 0.1597, 0.9992], ["C", 0.1705, 0.6674, 0.0138], ["C", 0.3362, 0.0024, 0.0135], ["C", 0.1704, 0.1686, 0.0125], ["C", 0.3392, 0.4997, 0.0129], ["C", 0.5044, 0.8299, 0.0134], ["C", 0.5024, 0.3309, 0.0144], ["C", 0.6702, 0.6644, 0.0144], ["C", 0.8397, 0.9977, 0.0141], ["C", 0.6711, 0.1623, 0.0141], ["C", 0.8333, 0.4942, 0.015], ["C", 0.003, 0.8308, 0.0132], ["C", 0.0046, 0.3312, 0.0131], ["Si", 0.1682, 0.6678, 0.0557], ["Si", 0.3339, 0.0009, 0.0551], ["Si", 0.1674, 0.1673, 0.0551], ["Si", 0.3344, 0.5, 0.0553], ["Si", 0.5008, 0.8327, 0.0552], ["Si", 0.4999, 0.3324, 0.0558], ["Si", 0.6668, 0.6665, 0.056], ["Si", 0.8342, 0.9996, 0.0556], ["Si", 0.6672, 0.1655, 0.0556], ["Si", 0.8328, 0.4987, 0.0565], ["Si", 0.0007, 0.8335, 0.0556], ["Si", 0.0009, 0.3323, 0.0556], ["C", 0.1667, 0.5, 0.0694], ["C", 0.3333, 0.8333, 0.0694], ["C", 0.1667, 1.0, 0.0694], ["C", 0.3333, 0.3333, 0.0694], ["C", 0.5, 0.6667, 0.0694], ["C", 0.5, 0.1667, 0.0694], ["C", 0.6667, 0.5, 0.0694], ["C", 0.8333, 0.8333, 0.0694], ["C", 0.6667, 1.0, 0.0694], ["C", 0.8333, 0.3333, 0.0694], ["C", 0.0, 0.6667, 0.0694], ["C", 0.0, 0.1667, 0.0694], ["Si", 0.1667, 0.5, 0.1112], ["Si", 0.3333, 0.8333, 0.1112], ["Si", 0.1667, 1.0, 0.1112], ["Si", 0.3333, 0.3333, 0.1112], ["Si", 0.5, 0.6667, 0.1112], ["Si", 0.5, 0.1667, 0.1112], ["Si", 0.6667, 0.5, 0.1112], ["Si", 0.8333, 0.8333, 0.1112], ["Si", 0.6667, 1.0, 0.1112], ["Si", 0.8333, 0.3333, 0.1112], ["Si", 0.0, 0.6667, 0.1112], ["Si", 0.0, 0.1667, 0.1112], ["C", 0.1667, 0.6667, 0.1251], ["C", 0.3333, 0.0, 0.1251], ["C", 0.1667, 0.1667, 0.1251], ["C", 0.3333, 0.5, 0.1251], ["C", 0.5, 0.8333, 0.1251], ["C", 0.5, 0.3333, 0.1251], ["C", 0.6667, 0.6667, 0.1251], ["C", 0.8333, 0.0, 0.1251], ["C", 0.6667, 0.1667, 0.1251], ["C", 0.8333, 0.5, 0.1251], ["C", 0.0, 0.8333, 0.1251], ["C", 0.0, 0.3333, 0.1251], ["Si", 0.1667, 0.6667, 0.1668], ["Si", 0.3333, 0.0, 0.1668], ["Si", 0.1667, 0.1667, 0.1668], ["Si", 0.3333, 0.5, 0.1668], ["Si", 0.5, 0.8333, 0.1668], ["Si", 0.5, 0.3333, 0.1668], ["Si", 0.6667, 0.6667, 0.1668], ["Si", 0.8333, 0.0, 0.1668], ["Si", 0.6667, 0.1667, 0.1668], ["Si", 0.8333, 0.5, 0.1668], ["Si", 0.0, 0.8333, 0.1668], ["Si", 0.0, 0.3333, 0.1668], ["C", 1.0, 0.5, 0.1806], ["C", 0.1667, 0.8333, 0.1806], ["C", 0.0, 0.0, 0.1806], ["C", 0.1667, 0.3333, 0.1806], ["C", 0.3333, 0.6667, 0.1806], ["C", 0.3333, 0.1667, 0.1806], ["C", 0.5, 0.5, 0.1806], ["C", 0.6667, 0.8333, 0.1806], ["C", 0.5, 1.0, 0.1806], ["C", 0.6667, 0.3333, 0.1806], ["C", 0.8333, 0.6667, 0.1806], ["C", 0.8333, 0.1667, 0.1806], ["Si", 1.0, 0.5, 0.2224], ["Si", 0.1667, 0.8333, 0.2224], ["Si", 0.0, 0.0, 0.2224], ["Si", 0.1667, 0.3333, 0.2224], ["Si", 0.3333, 0.6667, 0.2224], ["Si", 0.3333, 0.1667, 0.2224], ["Si", 0.5, 0.5, 0.2224], ["Si", 0.6667, 0.8333, 0.2224], ["Si", 0.5, 1.0, 0.2224], ["Si", 0.6667, 0.3333, 0.2224], ["Si", 0.8333, 0.6667, 0.2224], ["Si", 0.8333, 0.1667, 0.2224], ["C", 0.1667, 0.6667, 0.2363], ["C", 0.3333, 0.0, 0.2363], ["C", 0.1667, 0.1667, 0.2363], ["C", 0.3333, 0.5, 0.2363], ["C", 0.5, 0.8333, 0.2363], ["C", 0.5, 0.3333, 0.2363], ["C", 0.6667, 0.6667, 0.2363], ["C", 0.8333, 0.0, 0.2363], ["C", 0.6667, 0.1667, 0.2363], ["C", 0.8333, 0.5, 0.2363], ["C", 0.0, 0.8333, 0.2363], ["C", 0.0, 0.3333, 0.2363], ["H", 0.1667, 0.6667, 0.2599], ["H", 0.3333, 0.0, 0.2599], ["H", 0.1667, 0.1667, 0.2599], ["H", 0.3333, 0.5, 0.2599], ["H", 0.5, 0.8333, 0.2599], ["H", 0.5, 0.3333, 0.2599], ["H", 0.6667, 0.6667, 0.2599], ["H", 0.8333, 0.0, 0.2599], ["H", 0.6667, 0.1667, 0.2599], ["H", 0.8333, 0.5, 0.2599], ["H", 0.0, 0.8333, 0.2599], ["H", 0.0, 0.3333, 0.2599], ["N", 0.1781, 0.3822, 0.8008], ["N", 0.722, 0.6605, 0.9049], ["Al", 0.0059, 0.9667, 0.772], ["Al", 0.1076, 0.5662, 0.7361], ["Al", 0.6498, 0.7406, 0.7779], ["N", 0.4071, 0.5376, 0.9044], ["O", 0.7925, 0.8453, 0.7053], ["N", 0.7497, 0.5397, 0.6983], ["N", 0.3711, 0.8574, 0.9038], ["O", 0.0032, 0.7996, 0.692], ["Si", 0.3194, 0.4541, 0.7758], ["N", 0.965, 0.1423, 0.6958], ["Al", 0.7374, 0.0287, 0.7751], ["O", 0.9863, 0.7519, 0.9186], ["N", 0.5967, 0.8593, 0.7554], ["N", 0.4874, 0.0136, 0.642], ["N", 0.3361, 0.9518, 0.6937], ["O", 0.2942, 0.3543, 0.6976], ["N", 0.1614, 0.5383, 0.9068], ["N", 0.4924, 0.996, 0.8544], ["O", 0.8632, 0.9827, 0.9131], ["Si", 0.329, 0.9977, 0.6572], ["N", 0.1729, 0.0041, 0.7949], ["O", 0.621, 0.8661, 0.8254], ["O", 0.9171, 0.3693, 0.8049], ["Al", 0.3619, 0.682, 0.8917], ["Al", 0.8029, 0.3409, 0.7732], ["O", 0.1882, 0.3644, 0.96], ["N", 0.9153, 0.5114, 0.7483], ["Si", 0.4855, 0.6763, 0.6587], ["Al", 0.7574, 0.8378, 0.8887], ["Si", 0.2404, 0.068, 0.8289], ["Al", 0.3233, 0.7746, 0.7037], ["N", 0.2036, 0.4538, 0.7462], ["N", 0.267, 0.6749, 0.8546], ["Si", 0.8458, 0.9931, 0.9479], ["Si", 0.8642, 0.6216, 0.8973], ["N", 0.3728, 0.8637, 0.7998], ["Al", 0.8911, 0.6535, 0.7715], ["N", 0.6577, 0.3161, 0.9624], ["N", 0.3361, 0.6609, 0.6421], ["Al", 0.174, 0.927, 0.7191], ["Al", 0.0486, 0.2866, 0.7691], ["N", 0.7333, 0.31, 0.8503], ["Al", 0.9859, 0.1835, 0.6573], ["N", 0.3347, 0.0531, 0.7463], ["N", 0.897, 0.8956, 0.8589], ["Si", 0.0814, 0.8886, 0.9392], ["Al", 0.308, 0.5677, 0.8267], ["O", 0.9035, 0.6781, 0.8108], ["Al", 0.6945, 0.6663, 0.9451], ["N", 0.64, 0.0283, 0.7026], ["O", 0.6372, 0.094, 0.8015], ["Al", 0.8301, 0.178, 0.7143], ["N", 0.4711, 0.6975, 0.6968], ["Al", 0.2643, 0.9059, 0.774], ["N", 0.4331, 0.6234, 0.7911], ["Al", 0.8332, 0.7117, 0.7205], ["N", 0.1798, 0.8431, 0.9612], ["Al", 0.5485, 0.4968, 0.8872], ["N", 0.3439, 0.2042, 0.9602], ["Al", 0.8339, 0.3546, 0.6583], ["N", 0.0301, 0.3702, 0.8593], ["Si", 0.8796, 0.2938, 0.8378], ["N", 0.3207, 0.656, 0.9605], ["Al", 0.16, 0.5241, 0.6583], ["Si", 0.5217, 0.9429, 0.8213], ["O", 0.9893, 0.4926, 0.966], ["N", 0.4019, 0.3614, 0.7666], ["O", 0.1479, 0.0585, 0.7001], ["N", 0.0162, 0.0022, 0.9599], ["Al", 0.9646, 0.9574, 0.6855], ["O", 0.1466, 0.2258, 0.9021], ["Al", 0.6337, 0.8567, 0.7158], ["Al", 0.8291, 0.4756, 0.9491], ["Si", 0.5476, 0.9751, 0.8889], ["N", 0.1779, 0.5801, 0.6966], ["O", 0.6822, 0.3661, 0.6423], ["Al", 0.6623, 0.1351, 0.9458], ["Al", 0.9851, 0.7899, 0.8431], ["O", 0.2966, 0.4321, 0.8527], ["Al", 0.0022, 0.7086, 0.6586], ["N", 0.3329, 0.1644, 0.646], ["N", 0.6541, 0.13, 0.9063], ["Al", 0.347, 0.848, 0.9441], ["N", 0.8319, 0.461, 0.9107], ["Al", 0.4961, 0.1045, 0.7223], ["O", 0.6342, 0.514, 0.8532], ["Al", 0.137, 0.5116, 0.9449], ["Al", 0.3038, 0.5162, 0.7109], ["Al", 0.0721, 0.5512, 0.872], ["O", 0.8238, 0.6322, 0.9653], ["N", 0.8301, 0.1371, 0.9614], ["N", 0.1745, 0.8525, 0.6421], ["N", 0.1026, 0.1528, 0.7556], ["Al", 0.5924, 0.4203, 0.7637], ["O", 0.9823, 0.0164, 0.6446], ["Si", 0.7808, 0.4216, 0.7178], ["Al", 0.3865, 0.534, 0.944], ["N", 0.8484, 0.3397, 0.6967], ["Al", 0.2994, 0.8626, 0.8633], ["N", 0.5003, 0.5164, 0.6477], ["O", 0.1558, 0.1492, 0.8449], ["N", 0.1747, 0.9305, 0.8547], ["Al", 0.1221, 0.2918, 0.8358], ["N", 0.1602, 0.3429, 0.6444], ["O", 0.1618, 0.0156, 0.9143], ["N", 0.8544, 0.2033, 0.7561], ["Al", 0.6798, 0.3013, 0.8912], ["N", 0.8169, 0.1761, 0.6431], ["N", 0.8302, 0.9218, 0.7891], ["Al", 0.6854, 0.5294, 0.6611], ["O", 0.6311, 0.833, 0.6443], ["N", 0.9968, 0.521, 0.6432], ["N", 0.7113, 0.6266, 0.7577], ["Al", 0.2809, 0.1676, 0.7672], ["Al", 0.4073, 0.7662, 0.7706], ["N", 0.5251, 0.4998, 0.9608], ["O", 0.5929, 0.8436, 0.8871], ["O", 0.4101, 0.1779, 0.8255], ["Al", 0.0859, 0.0387, 0.8786], ["Al", 0.1841, 0.1705, 0.9367], ["N", 0.8329, 0.6798, 0.6419], ["N", 0.9434, 0.6263, 0.8642], ["Al", 0.6409, 0.0273, 0.6617], ["N", 0.7083, 0.8298, 0.9619], ["N", 0.0084, 0.8226, 0.7487], ["N", 0.682, 0.3905, 0.7962], ["Al", 0.7687, 0.5027, 0.8326], ["Si", 0.5085, 0.3256, 0.9443], ["N", 0.5283, 0.3354, 0.9077], ["Al", 0.8161, 0.9528, 0.8286], ["Al", 0.2073, 0.4046, 0.8883], ["O", 0.8903, 0.1432, 0.8312], ["N", 0.6316, 0.2934, 0.7376], ["Al", 0.1347, 0.2015, 0.7164], ["Al", 0.5906, 0.2281, 0.8204], ["N", 0.5015, 0.9914, 0.9629], ["Al", 0.3223, 0.3244, 0.66], ["N", 0.2622, 0.7554, 0.7447]]}, "structure_after_r2scan": {"lattice_angstrom": [[9.228, 5.328, 0.0], [-9.228, 5.328, 0.0], [0.0, 0.0, 45.293]], "sites_fractional": [["Si", 0.9973, 0.5085, 0.6044], ["Si", 0.1675, 0.8396, 0.6045], ["Si", 0.9956, 0.0007, 0.6069], ["Si", 0.1632, 0.3375, 0.6052], ["Si", 0.3315, 0.6702, 0.6044], ["Si", 0.3311, 0.1669, 0.6072], ["Si", 0.4976, 0.5052, 0.6061], ["Si", 0.6593, 0.8356, 0.6053], ["Si", 0.4949, 0.0051, 0.6046], ["Si", 0.666, 0.341, 0.6047], ["Si", 0.8316, 0.6731, 0.6049], ["Si", 0.8262, 0.1706, 0.6045], ["C", 0.1657, 0.6707, 0.5906], ["C", 0.3315, 0.0052, 0.5903], ["C", 0.1634, 0.1684, 0.5928], ["C", 0.3313, 0.5016, 0.5911], ["C", 0.4976, 0.8379, 0.5908], ["C", 0.4971, 0.3375, 0.5928], ["C", 0.6622, 0.6708, 0.5918], ["C", 0.829, 0.0017, 0.5926], ["C", 0.663, 0.1721, 0.5909], ["C", 0.8307, 0.5047, 0.5901], ["C", 0.9986, 0.8386, 0.5912], ["C", 0.9965, 0.3373, 0.5915], ["Si", 0.1666, 0.6673, 0.5494], ["Si", 0.3329, 0.0011, 0.5493], ["Si", 0.1661, 0.1664, 0.5503], ["Si", 0.3332, 0.4998, 0.5495], ["Si", 0.4995, 0.834, 0.5494], ["Si", 0.4993, 0.3341, 0.5501], ["Si", 0.6655, 0.6673, 0.5497], ["Si", 0.8324, 0.9997, 0.5499], ["Si", 0.6661, 0.168, 0.5494], ["Si", 0.8331, 0.5007, 0.5492], ["Si", 1.0, 0.8348, 0.5497], ["Si", 0.9995, 0.3341, 0.5496], ["C", 0.1667, 0.5, 0.5357], ["C", 0.3333, 0.8333, 0.5357], ["C", 0.1667, 1.0, 0.5357], ["C", 0.3333, 0.3333, 0.5357], ["C", 0.5, 0.6667, 0.5357], ["C", 0.5, 0.1667, 0.5357], ["C", 0.6667, 0.5, 0.5357], ["C", 0.8333, 0.8333, 0.5357], ["C", 0.6667, 1.0, 0.5357], ["C", 0.8333, 0.3333, 0.5357], ["C", 0.0, 0.6667, 0.5357], ["C", 0.0, 0.1667, 0.5357], ["Si", 0.1667, 0.5, 0.4939], ["Si", 0.3333, 0.8333, 0.4939], ["Si", 0.1667, 1.0, 0.4939], ["Si", 0.3333, 0.3333, 0.4939], ["Si", 0.5, 0.6667, 0.4939], ["Si", 0.5, 0.1667, 0.4939], ["Si", 0.6667, 0.5, 0.4939], ["Si", 0.8333, 0.8333, 0.4939], ["Si", 0.6667, 1.0, 0.4939], ["Si", 0.8333, 0.3333, 0.4939], ["Si", 0.0, 0.6667, 0.4939], ["Si", 0.0, 0.1667, 0.4939], ["C", 0.1667, 0.6667, 0.4799], ["C", 0.3333, 0.0, 0.4799], ["C", 0.1667, 0.1667, 0.4799], ["C", 0.3333, 0.5, 0.4799], ["C", 0.5, 0.8333, 0.4799], ["C", 0.5, 0.3333, 0.4799], ["C", 0.6667, 0.6667, 0.4799], ["C", 0.8333, 0.0, 0.4799], ["C", 0.6667, 0.1667, 0.4799], ["C", 0.8333, 0.5, 0.4799], ["C", 0.0, 0.8333, 0.4799], ["C", 0.0, 0.3333, 0.4799], ["Si", 0.1667, 0.6667, 0.4383], ["Si", 0.3333, 0.0, 0.4383], ["Si", 0.1667, 0.1667, 0.4383], ["Si", 0.3333, 0.5, 0.4383], ["Si", 0.5, 0.8333, 0.4383], ["Si", 0.5, 0.3333, 0.4383], ["Si", 0.6667, 0.6667, 0.4383], ["Si", 0.8333, 0.0, 0.4383], ["Si", 0.6667, 0.1667, 0.4383], ["Si", 0.8333, 0.5, 0.4383], ["Si", 0.0, 0.8333, 0.4383], ["Si", 0.0, 0.3333, 0.4383], ["C", 1.0, 0.5, 0.4245], ["C", 0.1667, 0.8333, 0.4245], ["C", 0.0, 0.0, 0.4245], ["C", 0.1667, 0.3333, 0.4245], ["C", 0.3333, 0.6667, 0.4245], ["C", 0.3333, 0.1667, 0.4245], ["C", 0.5, 0.5, 0.4245], ["C", 0.6667, 0.8333, 0.4245], ["C", 0.5, 1.0, 0.4245], ["C", 0.6667, 0.3333, 0.4245], ["C", 0.8333, 0.6667, 0.4245], ["C", 0.8333, 0.1667, 0.4245], ["Si", 1.0, 0.5, 0.3827], ["Si", 0.1667, 0.8333, 0.3827], ["Si", 0.0, 0.0, 0.3827], ["Si", 0.1667, 0.3333, 0.3827], ["Si", 0.3333, 0.6667, 0.3827], ["Si", 0.3333, 0.1667, 0.3827], ["Si", 0.5, 0.5, 0.3827], ["Si", 0.6667, 0.8333, 0.3827], ["Si", 0.5, 1.0, 0.3827], ["Si", 0.6667, 0.3333, 0.3827], ["Si", 0.8333, 0.6667, 0.3827], ["Si", 0.8333, 0.1667, 0.3827], ["C", 0.1667, 0.6667, 0.3688], ["C", 0.3333, 0.0, 0.3688], ["C", 0.1667, 0.1667, 0.3688], ["C", 0.3333, 0.5, 0.3688], ["C", 0.5, 0.8333, 0.3688], ["C", 0.5, 0.3333, 0.3688], ["C", 0.6667, 0.6667, 0.3688], ["C", 0.8333, 0.0, 0.3688], ["C", 0.6667, 0.1667, 0.3688], ["C", 0.8333, 0.5, 0.3688], ["C", 0.0, 0.8333, 0.3688], ["C", 0.0, 0.3333, 0.3688], ["H", 0.1667, 0.6667, 0.3451], ["H", 0.3333, 0.0, 0.3451], ["H", 0.1667, 0.1667, 0.3451], ["H", 0.3333, 0.5, 0.3451], ["H", 0.5, 0.8333, 0.3451], ["H", 0.5, 0.3333, 0.3451], ["H", 0.6667, 0.6667, 0.3451], ["H", 0.8333, 0.0, 0.3451], ["H", 0.6667, 0.1667, 0.3451], ["H", 0.8333, 0.5, 0.3451], ["H", 0.0, 0.8333, 0.3451], ["H", 0.0, 0.3333, 0.3451], ["Si", 0.0009, 0.4969, 0.0032], ["Si", 0.1715, 0.834, 0.999], ["Si", 0.0056, 0.9969, 0.9995], ["Si", 0.1722, 0.3357, 0.9987], ["Si", 0.3358, 0.6648, 0.9992], ["Si", 0.3361, 0.1682, 0.9978], ["Si", 0.5071, 0.496, 0.0001], ["Si", 0.6733, 0.8298, 0.9992], ["Si", 0.5006, 0.9944, 0.9995], ["Si", 0.6628, 0.3215, 0.0012], ["Si", 0.8339, 0.6592, 0.002], ["Si", 0.8354, 0.1577, 0.9991], ["C", 0.1692, 0.6656, 0.0139], ["C", 0.3351, 0.0006, 0.0135], ["C", 0.169, 0.1669, 0.0124], ["C", 0.3384, 0.4982, 0.0129], ["C", 0.5034, 0.8284, 0.0134], ["C", 0.5014, 0.3294, 0.0143], ["C", 0.6692, 0.6627, 0.0144], ["C", 0.8388, 0.996, 0.0142], ["C", 0.6701, 0.1608, 0.0141], ["C", 0.8324, 0.4928, 0.0149], ["C", 0.0018, 0.8291, 0.0132], ["C", 0.0032, 0.3298, 0.0131], ["Si", 0.1679, 0.6675, 0.0556], ["Si", 0.3337, 0.0007, 0.055], ["Si", 0.1671, 0.167, 0.0549], ["Si", 0.3344, 0.4998, 0.0552], ["Si", 0.5007, 0.8323, 0.0551], ["Si", 0.4998, 0.3322, 0.0557], ["Si", 0.6666, 0.6662, 0.0558], ["Si", 0.8341, 0.9993, 0.0555], ["Si", 0.6671, 0.1653, 0.0555], ["Si", 0.8326, 0.4984, 0.0563], ["Si", 0.0004, 0.8331, 0.0554], ["Si", 0.0006, 0.3319, 0.0554], ["C", 0.1667, 0.5, 0.0694], ["C", 0.3333, 0.8333, 0.0694], ["C", 0.1667, 1.0, 0.0694], ["C", 0.3333, 0.3333, 0.0694], ["C", 0.5, 0.6667, 0.0694], ["C", 0.5, 0.1667, 0.0694], ["C", 0.6667, 0.5, 0.0694], ["C", 0.8333, 0.8333, 0.0694], ["C", 0.6667, 1.0, 0.0694], ["C", 0.8333, 0.3333, 0.0694], ["C", 0.0, 0.6667, 0.0694], ["C", 0.0, 0.1667, 0.0694], ["Si", 0.1667, 0.5, 0.1112], ["Si", 0.3333, 0.8333, 0.1112], ["Si", 0.1667, 1.0, 0.1112], ["Si", 0.3333, 0.3333, 0.1112], ["Si", 0.5, 0.6667, 0.1112], ["Si", 0.5, 0.1667, 0.1112], ["Si", 0.6667, 0.5, 0.1112], ["Si", 0.8333, 0.8333, 0.1112], ["Si", 0.6667, 1.0, 0.1112], ["Si", 0.8333, 0.3333, 0.1112], ["Si", 0.0, 0.6667, 0.1112], ["Si", 0.0, 0.1667, 0.1112], ["C", 0.1667, 0.6667, 0.1251], ["C", 0.3333, 0.0, 0.1251], ["C", 0.1667, 0.1667, 0.1251], ["C", 0.3333, 0.5, 0.1251], ["C", 0.5, 0.8333, 0.1251], ["C", 0.5, 0.3333, 0.1251], ["C", 0.6667, 0.6667, 0.1251], ["C", 0.8333, 0.0, 0.1251], ["C", 0.6667, 0.1667, 0.1251], ["C", 0.8333, 0.5, 0.1251], ["C", 0.0, 0.8333, 0.1251], ["C", 0.0, 0.3333, 0.1251], ["Si", 0.1667, 0.6667, 0.1668], ["Si", 0.3333, 0.0, 0.1668], ["Si", 0.1667, 0.1667, 0.1668], ["Si", 0.3333, 0.5, 0.1668], ["Si", 0.5, 0.8333, 0.1668], ["Si", 0.5, 0.3333, 0.1668], ["Si", 0.6667, 0.6667, 0.1668], ["Si", 0.8333, 0.0, 0.1668], ["Si", 0.6667, 0.1667, 0.1668], ["Si", 0.8333, 0.5, 0.1668], ["Si", 0.0, 0.8333, 0.1668], ["Si", 0.0, 0.3333, 0.1668], ["C", 1.0, 0.5, 0.1806], ["C", 0.1667, 0.8333, 0.1806], ["C", 0.0, 0.0, 0.1806], ["C", 0.1667, 0.3333, 0.1806], ["C", 0.3333, 0.6667, 0.1806], ["C", 0.3333, 0.1667, 0.1806], ["C", 0.5, 0.5, 0.1806], ["C", 0.6667, 0.8333, 0.1806], ["C", 0.5, 1.0, 0.1806], ["C", 0.6667, 0.3333, 0.1806], ["C", 0.8333, 0.6667, 0.1806], ["C", 0.8333, 0.1667, 0.1806], ["Si", 1.0, 0.5, 0.2224], ["Si", 0.1667, 0.8333, 0.2224], ["Si", 0.0, 0.0, 0.2224], ["Si", 0.1667, 0.3333, 0.2224], ["Si", 0.3333, 0.6667, 0.2224], ["Si", 0.3333, 0.1667, 0.2224], ["Si", 0.5, 0.5, 0.2224], ["Si", 0.6667, 0.8333, 0.2224], ["Si", 0.5, 1.0, 0.2224], ["Si", 0.6667, 0.3333, 0.2224], ["Si", 0.8333, 0.6667, 0.2224], ["Si", 0.8333, 0.1667, 0.2224], ["C", 0.1667, 0.6667, 0.2363], ["C", 0.3333, 0.0, 0.2363], ["C", 0.1667, 0.1667, 0.2363], ["C", 0.3333, 0.5, 0.2363], ["C", 0.5, 0.8333, 0.2363], ["C", 0.5, 0.3333, 0.2363], ["C", 0.6667, 0.6667, 0.2363], ["C", 0.8333, 0.0, 0.2363], ["C", 0.6667, 0.1667, 0.2363], ["C", 0.8333, 0.5, 0.2363], ["C", 0.0, 0.8333, 0.2363], ["C", 0.0, 0.3333, 0.2363], ["H", 0.1667, 0.6667, 0.2599], ["H", 0.3333, 0.0, 0.2599], ["H", 0.1667, 0.1667, 0.2599], ["H", 0.3333, 0.5, 0.2599], ["H", 0.5, 0.8333, 0.2599], ["H", 0.5, 0.3333, 0.2599], ["H", 0.6667, 0.6667, 0.2599], ["H", 0.8333, 0.0, 0.2599], ["H", 0.6667, 0.1667, 0.2599], ["H", 0.8333, 0.5, 0.2599], ["H", 0.0, 0.8333, 0.2599], ["H", 0.0, 0.3333, 0.2599], ["N", 0.1786, 0.3751, 0.801], ["N", 0.7212, 0.6553, 0.9047], ["Al", 0.0055, 0.9582, 0.7719], ["Al", 0.1086, 0.5601, 0.7367], ["Al", 0.6513, 0.7336, 0.7775], ["N", 0.4061, 0.5326, 0.9045], ["O", 0.7906, 0.8394, 0.705], ["N", 0.7534, 0.5356, 0.6979], ["N", 0.3698, 0.8515, 0.9037], ["O", 0.003, 0.7961, 0.6916], ["Si", 0.3201, 0.4472, 0.776], ["N", 0.9643, 0.1365, 0.6959], ["Al", 0.7377, 0.0223, 0.7755], ["O", 0.9848, 0.745, 0.9186], ["N", 0.5979, 0.853, 0.7554], ["N", 0.4875, 0.011, 0.6421], ["N", 0.3355, 0.9459, 0.6937], ["O", 0.2932, 0.3497, 0.6975], ["N", 0.1599, 0.5328, 0.9067], ["N", 0.4928, 0.9899, 0.8544], ["O", 0.8593, 0.9767, 0.9131], ["Si", 0.3285, 0.9935, 0.6574], ["N", 0.1729, 0.9955, 0.7946], ["O", 0.623, 0.8613, 0.8256], ["O", 0.9181, 0.3663, 0.8058], ["Al", 0.3611, 0.676, 0.8918], ["Al", 0.8062, 0.3364, 0.774], ["O", 0.1861, 0.3638, 0.9602], ["N", 0.9152, 0.5043, 0.7483], ["Si", 0.4849, 0.6733, 0.6587], ["Al", 0.7568, 0.8328, 0.8885], ["Si", 0.2404, 0.0598, 0.8285], ["Al", 0.3225, 0.7695, 0.7042], ["N", 0.2037, 0.4474, 0.7464], ["N", 0.2672, 0.6685, 0.8544], ["Si", 0.8441, 0.9897, 0.9478], ["Si", 0.8625, 0.6149, 0.897], ["N", 0.3748, 0.8576, 0.7998], ["Al", 0.8907, 0.647, 0.7712], ["N", 0.6549, 0.3117, 0.9623], ["N", 0.3358, 0.6569, 0.642], ["Al", 0.1721, 0.9213, 0.7193], ["Al", 0.05, 0.2789, 0.7693], ["N", 0.7329, 0.3028, 0.8505], ["Al", 0.9855, 0.1803, 0.6576], ["N", 0.335, 0.0462, 0.7462], ["N", 0.8978, 0.8894, 0.8589], ["Si", 0.079, 0.8821, 0.9391], ["Al", 0.3079, 0.5591, 0.8268], ["O", 0.9026, 0.6707, 0.8105], ["Al", 0.6919, 0.6631, 0.9448], ["N", 0.6389, 0.0234, 0.703], ["O", 0.6373, 0.087, 0.8015], ["Al", 0.8295, 0.1726, 0.7148], ["N", 0.4701, 0.6939, 0.6965], ["Al", 0.268, 0.9004, 0.7741], ["N", 0.4344, 0.6164, 0.7913], ["Al", 0.8334, 0.7069, 0.7205], ["N", 0.1784, 0.8396, 0.9612], ["Al", 0.5462, 0.4912, 0.8869], ["N", 0.3418, 0.2022, 0.9601], ["Al", 0.8346, 0.3523, 0.6585], ["N", 0.0305, 0.3631, 0.8598], ["Si", 0.8802, 0.2881, 0.8382], ["N", 0.319, 0.6535, 0.9605], ["Al", 0.1604, 0.5214, 0.6585], ["Si", 0.5225, 0.9363, 0.8216], ["O", 0.9869, 0.4897, 0.9659], ["N", 0.4012, 0.3538, 0.7663], ["O", 0.1481, 0.0537, 0.7], ["N", 0.0146, 0.9979, 0.9597], ["Al", 0.9645, 0.9528, 0.6858], ["O", 0.1462, 0.2196, 0.902], ["Al", 0.6329, 0.8515, 0.7158], ["Al", 0.8264, 0.4717, 0.949], ["Si", 0.5463, 0.969, 0.889], ["N", 0.1778, 0.5755, 0.697], ["O", 0.683, 0.3632, 0.642], ["Al", 0.6602, 0.1312, 0.9458], ["Al", 0.9841, 0.7822, 0.8428], ["O", 0.2959, 0.4248, 0.8531], ["Al", 0.0022, 0.7054, 0.6585], ["N", 0.3329, 0.1612, 0.6458], ["N", 0.653, 0.1243, 0.9064], ["Al", 0.3455, 0.8438, 0.9439], ["N", 0.828, 0.4547, 0.9107], ["Al", 0.4959, 0.0979, 0.7224], ["O", 0.6344, 0.5081, 0.8533], ["Al", 0.1348, 0.509, 0.9448], ["Al", 0.3043, 0.5114, 0.7112], ["Al", 0.0726, 0.5457, 0.8716], ["O", 0.8203, 0.6282, 0.9653], ["N", 0.8275, 0.1332, 0.9614], ["N", 0.1747, 0.8489, 0.6419], ["N", 0.102, 0.1445, 0.7554], ["Al", 0.5914, 0.412, 0.7638], ["O", 0.982, 0.0142, 0.6443], ["Si", 0.7803, 0.4155, 0.718], ["Al", 0.382, 0.5278, 0.9439], ["N", 0.8476, 0.3334, 0.6968], ["Al", 0.2999, 0.8559, 0.8629], ["N", 0.5004, 0.514, 0.6474], ["O", 0.1561, 0.1416, 0.8443], ["N", 0.1743, 0.9227, 0.8544], ["Al", 0.122, 0.2847, 0.836], ["N", 0.1599, 0.3399, 0.6443], ["O", 0.1604, 0.008, 0.914], ["N", 0.8553, 0.1977, 0.7565], ["Al", 0.6773, 0.2947, 0.8911], ["N", 0.8171, 0.1738, 0.6431], ["N", 0.8301, 0.9144, 0.789], ["Al", 0.6856, 0.5264, 0.6611], ["O", 0.6296, 0.8292, 0.6439], ["N", 0.9974, 0.5183, 0.6431], ["N", 0.7104, 0.6185, 0.7571], ["Al", 0.2805, 0.1602, 0.7671], ["Al", 0.4087, 0.7589, 0.7709], ["N", 0.5231, 0.4966, 0.9607], ["O", 0.5919, 0.8377, 0.8874], ["O", 0.4102, 0.1693, 0.8252], ["Al", 0.0879, 0.0317, 0.8779], ["Al", 0.1829, 0.1628, 0.9361], ["N", 0.8329, 0.676, 0.6416], ["N", 0.9425, 0.619, 0.864], ["Al", 0.6409, 0.0264, 0.6622], ["N", 0.7073, 0.8268, 0.9619], ["N", 0.0054, 0.8154, 0.7479], ["N", 0.6815, 0.3823, 0.7961], ["Al", 0.7678, 0.4945, 0.8325], ["Si", 0.5062, 0.3217, 0.9441], ["N", 0.5248, 0.3287, 0.9075], ["Al", 0.8176, 0.9476, 0.8286], ["Al", 0.204, 0.3976, 0.8883], ["O", 0.8929, 0.1382, 0.8309], ["N", 0.6287, 0.2879, 0.7367], ["Al", 0.1351, 0.1957, 0.7165], ["Al", 0.591, 0.2201, 0.8205], ["N", 0.4992, 0.9883, 0.9628], ["Al", 0.3223, 0.3208, 0.6601], ["N", 0.2635, 0.7496, 0.745]]}, "definitions": "The barrier for holes is the channel's valence edge less the insulator's, and that for electrons is the insulator's conduction edge less the channel's. By our own rule, the glass's valence edge passes over one filled level for every 20 anions, which in oxides usually puts it 0.2 to 0.7 eV under the highest, and with nitrogen can put it further. Its conduction edge passes over up to as many empty levels that are spread over fewer than ten atoms.", "run_times": ["r²SCAN and HSE06 on the channel's crystal (8 atoms): 8 s on 16 vCPUs (Intel Xeon).", "melt, quench and vibrations of the glass with PET-MAD, 6 runs (131 atoms): 1,709 to 1,812 s each on 4 vCPUs (Intel Xeon).", "r²SCAN relaxation of the glass in the DFT code, 6 runs (131 atoms): 104 to 210 s each on 16 vCPUs (AMD EPYC, Intel Xeon).", "levels of the glass in the DFT code, once with HSE06 and twice with dielectric-dependent PBE0, 6 runs (131 atoms): 132 to 283 s each on 16 vCPUs (AMD EPYC).", "melt and quench of the insulator on the channel with PET-MAD, 10 runs (308 atoms): 1,050 to 4,921 s each on 16 vCPUs (AMD EPYC, Intel Xeon).", "r²SCAN relaxation of the stack in the DFT code, 10 runs (404 atoms): 134 to 427 s each on 16 vCPUs (AMD EPYC, Intel Xeon)."]}